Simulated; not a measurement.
{"formula": "C17H7BrMnNO4", "space_group": "P-1", "property": "relaxed structure and formation energy", "method": {"name": "r²SCAN+rVV10", "program": "dft", "known_error": "On molecular and organic crystals with hydrogen in our tests, none with a Hubbard U, it put 14 formation energies 0.1 eV per atom below their measured enthalpies, and made volumes 5% too small, on average. Its competing phases and elements may have used any of our builds. Put on one zero, their energies agreed within 0.13 meV per atom in nine of ten, but about one magnetic run in fifty ended in another state."}, "notes": ["The hull is built from a list of measured and predicted phases of these elements, in the same method. Most of those were relaxed by a learned potential and then loosely by DFT, which in a few left the potential's cell as it was.", "In our tests the cohesive energies of 22 transition metals missed by 0.4 eV per atom on average, and a compound carries its elements' errors in proportion.", "The formation energy leaves out zero-point energy, which matters with so much hydrogen.", "The cohesive energy is relative to free atoms, and not to free molecules.", "An organic compound can lie far above the hull and still keep, since its bonds change only over high barriers.", "The groups are judged by their atoms' distances, and leave out bonds to metals.", "A label such as H1 counts that element's sites, in the structure's order.", "Our list of phases has no other structure of this formula, so none was compared.", "In a crystal of molecules, the gap in r²SCAN+rVV10 was typically 35 to 45% narrower than by G₀W₀ in our tests."], "structure": {"cell": {"a": 6.39, "b": 10.763, "c": 11.003, "alpha": 93.27, "beta": 103.73, "gamma": 100.02}, "sites": [["N", "2i", 0.0714, 0.2563, 0.3026], ["H", "2i", 0.1274, 0.1007, 0.0298], ["H", "2i", 0.2511, 0.9083, 0.1097], ["H", "2i", 0.3162, 0.9767, 0.4454], ["H", "2i", 0.3721, 0.3696, 0.3847], ["H", "2i", 0.3781, 0.3065, 0.0685], ["H", "2i", 0.4413, 0.1925, 0.7743], ["H", "2i", 0.4598, 0.8026, 0.5206], ["Mn", "2i", 0.0895, 0.6067, 0.7803], ["C", "2i", 0.0284, 0.0334, 0.336], ["C", "2i", 0.0549, 0.8617, 0.7138], ["C", "2i", 0.0668, 0.6571, 0.9373], ["C", "2i", 0.1209, 0.0861, 0.6901], ["C", "2i", 0.1622, 0.5119, 0.2603], ["C", "2i", 0.1759, 0.5785, 0.6367], ["C", "2i", 0.2477, 0.0551, 0.4059], ["C", "2i", 0.256, 0.4981, 0.8465], ["C", "2i", 0.2777, 0.2742, 0.3709], ["C", "2i", 0.2759, 0.873, 0.7829], ["C", "2i", 0.2958, 0.1069, 0.0834], ["C", "2i", 0.3339, 0.1, 0.7566], ["C", "2i", 0.3435, 0.7619, 0.8263], ["C", "2i", 0.3714, 0.176, 0.4242], ["C", "2i", 0.3634, 0.999, 0.1271], ["C", "2i", 0.418, 0.993, 0.8044], ["C", "2i", 0.4399, 0.2253, 0.1061], ["O", "2i", 0.0678, 0.6889, 0.0387], ["O", "2i", 0.2418, 0.5609, 0.5501], ["O", "2i", 0.3241, 0.585, 0.285], ["O", "2i", 0.367, 0.4287, 0.8854], ["Br", "2i", 0.0138, 0.2304, 0.6288]], "relaxed_in": "r²SCAN+rVV10", "before_relaxation": {"source": "a measured one from the Crystallography Open Database", "space_group": "P-1", "cell": {"a": 6.5, "b": 10.876, "c": 11.256, "alpha": 92.79, "beta": 104.23, "gamma": 100.3}, "sites": [["N", "2i", 0.069, 0.2543, 0.3024], ["H", "2i", 0.1569, 0.0987, 0.0389], ["H", "2i", 0.2714, 0.9197, 0.1134], ["H", "2i", 0.3072, 0.9876, 0.4384], ["H", "2i", 0.3615, 0.3527, 0.3801], ["H", "2i", 0.3929, 0.2936, 0.0749], ["H", "2i", 0.4215, 0.1798, 0.7688], ["H", "2i", 0.4884, 0.8105, 0.5312], ["Mn", "2i", 0.09, 0.6098, 0.7785], ["C", "2i", 0.0253, 0.0331, 0.3364], ["C", "2i", 0.055, 0.8634, 0.713], ["C", "2i", 0.0617, 0.6567, 0.934], ["C", "2i", 0.122, 0.0852, 0.6888], ["C", "2i", 0.1581, 0.5122, 0.2613], ["C", "2i", 0.1752, 0.582, 0.6368], ["C", "2i", 0.2448, 0.0549, 0.4046], ["C", "2i", 0.2578, 0.5017, 0.8451], ["C", "2i", 0.2739, 0.271, 0.3685], ["C", "2i", 0.275, 0.8746, 0.7813], ["C", "2i", 0.3025, 0.1049, 0.0851], ["C", "2i", 0.3301, 0.099, 0.7545], ["C", "2i", 0.3412, 0.7632, 0.8248], ["C", "2i", 0.3653, 0.1733, 0.4213], ["C", "2i", 0.3699, 0.9981, 0.1292], ["C", "2i", 0.4157, 0.9934, 0.803], ["C", "2i", 0.4445, 0.2224, 0.1072], ["O", "2i", 0.058, 0.686, 0.0316], ["O", "2i", 0.2388, 0.5643, 0.5527], ["O", "2i", 0.3134, 0.5888, 0.2856], ["O", "2i", 0.368, 0.4336, 0.8839], ["Br", "2i", 0.0176, 0.2285, 0.6272]]}}, "values": {"formation_energy_eV_per_atom": -0.183, "energy_above_hull_meV_per_atom": 338, "cohesive_energy_eV_per_atom": 5.62, "band_gap_eV": 2.48, "gap_is_direct": false, "least_direct_gap_eV": 2.5, "density_g_per_cm3": 1.96, "volume_Å3_per_atom": 11.61, "magnetic_order": "none", "covalent_groups_of_non_metals_per_formula_unit": {"C13H7BrN": 1, "CO": 4}, "dimensions_of_bonding": 0, "is_polar": false, "nearest_neighbours_Å": {"H–C": 1.08, "C–O": 1.15, "N–C": 1.33, "C–C": 1.36, "Mn–C": 1.79, "C–Br": 1.9}, "neighbours": {"N": "2 C at 1.33 and 1.36 Å (119° apart) and 1 Mn at 2.07 Å", "H1, H2, H3, H4, H5, H6 and H7": "1 C at 1.08 to 1.09 Å", "Mn": "5 C (4 at 1.79 to 1.83 and 1 at 2.06 Å) and 1 N at 2.07 Å [MnC₅N octahedron, uneven bonds, angles 80 to 97°]", "C1, C10 and C16": "3 C at 1.40 to 1.43 Å", "C2": "1 N at 1.36 Å and 2 C at 1.41 and 1.42 Å", "C3, C5, C6 and C8": "1 O at 1.15 Å and 1 Mn at 1.79 to 1.83 Å (O–C–Mn 175 to 178°)", "C4": "2 C at 1.36 and 1.43 Å (123° apart) and 1 Br at 1.90 Å", "C7, C11, C12, C14, C15 and C17": "1 H at 1.08 to 1.09 Å and 2 C at 1.36 to 1.43 Å (C–C–C 119 to 122°)", "C9": "1 H at 1.08 Å, 1 N at 1.33 Å and 1 C at 1.39 Å (N–C–C 123°)", "C13": "2 C at 1.39 and 1.41 Å (117° apart) and 1 Mn at 2.06 Å", "O1, O2, O3 and O4": "1 C at 1.15 Å", "Br": "1 C at 1.90 Å"}, "lowest_mixture_of_other_formulas": [{"formula": "C", "share_of_atoms": 0.527}, {"formula": "NH4Br", "space_group": "P-43m", "share_of_atoms": 0.194, "formation_energy_eV_per_atom": -0.6, "structure_is_from": "the Materials Project"}, {"formula": "H2O", "space_group": "R-3", "share_of_atoms": 0.129, "formation_energy_eV_per_atom": -1.067, "structure_is_from": "the Materials Project"}, {"formula": "MnCO3", "space_group": "R-3c", "share_of_atoms": 0.107, "formation_energy_eV_per_atom": -1.782, "structure_is_from": "the Materials Project"}, {"formula": "MnO(OH)", "space_group": "P2_1/c", "share_of_atoms": 0.043, "formation_energy_eV_per_atom": -1.754, "structure_is_from": "the Materials Project"}], "energy_above_that_mixture_meV_per_atom": 338}, "measured": ["Measured at 123 K: a = 6.500 Å, b = 10.876 Å, c = 11.256 Å, α = 92.79°, β = 104.23° and γ = 100.30° (Organometallics, 2010; COD 4066043). The relaxed volume is 4.7% smaller. In the measured cell, the relaxed fractional coordinates put every atom but H within 0.09 Å of its measured place, and every H within 0.20 Å. A measured place of H is often rough, above all where it was found with X-rays, which hardly see H and put it too near the atom that it is bonded to."], "notes_on_the_results": {"notes": ["DFT reaches this structure both by itself and after a learned potential has taken the relaxation's first steps. No distortion of lower symmetry was looked for, except any that an order of spins or orbitals brings, so the crystal may be unstable against one.", "The strongest bonds, judged by their lengths, form separate MnC₁₇O₄NH₇Br groups, and the shortest contact between those is H–H at 2.32 Å. Between atoms other than H it is O–O at 2.87 Å.", "The formation energy is relative to N₂ molecules, H₂ molecules, antiferromagnetic δ-Mn (lower in r²SCAN+rVV10 than its usual form), graphite, O₂ molecules and solid Br₂.", "No moments survive from a start with parallel spins.", "The band gap is indirect, from a point near k = (0.01, 0.31, 0.37) to a point near k = (0.22, −0.4, 0.1). The least direct gap lies at a point near k = (0.01, 0.31, 0.37). Here k is in the reciprocal axes of the conventional cell."]}, "run_times": {"relaxation_and_ground_state": ["The learned potential PET-OMat, first guess at the structure, which DFT may not use (62 atoms): 39 s on 4 vCPUs (AMD EPYC).", "r²SCAN+rVV10 single point, 2 runs (62 atoms, spin-polarised): 28 s (16 k-points) and 64 s (12 k-points) on 16 vCPUs.", "r²SCAN+rVV10 relaxation, 4 runs (62 atoms): from 26 s (16 k-points, 2 steps) to 2.0 min (12 k-points, 14 steps) on 16 vCPUs (Intel Xeon), summing to 4.3 min.", "r²SCAN+rVV10 single point with band energies, 3 runs (62 atoms, 16 k-points): from 34 s (bands at 46 k-points) to 67 s (bands at 87 k-points) on 16 vCPUs (Intel Xeon), summing to 2.3 min.", "Together these used 2.2 vCPU-hours."]}}